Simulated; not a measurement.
{"material": "amorphous In₀.₆Si₀.₄O₁.₇ on GaN", "family": "amorphous insulators on GaN and silicon carbide", "design": {"channel": "GaN", "host": "In", "guest": "Si", "share": 0.4, "nitrogen": 0}, "what": "one periodic stack of amorphous In₀.₆Si₀.₄O₁.₇ and GaN(0001), with two interfaces", "formula": "Ga120In28H18N120O89Si19", "method": "Quenched from the melt with the learned potential PET-MAD, and partly relaxed in r²SCAN with the channel's inner planes held. The barriers use this stack's line-up, HSE06 edges for the channel, and dielectric-dependent PBE0 edges for the vibrating glass. The channel is two mirrored halves, whose backs are capped with hydrogen and face each other across a gap.", "check_against_measurements": {"summary": "Barriers for holes were compared with 18 photoemission values from three groups, mostly of simple oxides on GaN. A change of insulator within one group's values was 0.63 eV off, against 1.03 eV for predicting no change, but among the metal oxides alone it was hardly better than predicting no change. Barriers for electrons failed the same check (1.6 eV off, no better than no change), and oxynitrides, the interface's own dipole and the other properties are unchecked.", "properties": {"barrier for holes": {"bar": "missed, with an error in a change of 0.63 eV, where 0.5 was allowed and predicting no change gives 1.03", "least_change_taken_as_resolved": "0.65 eV"}}, "failed": {"barrier for electrons": "an error in a change of 1.63 eV, against a bar of 0.50 and 1.60 for predicting no change"}}, "known_limit": "Against 12 measured cases on GaN and SiC, ten of this method's conduction edges were within about 0.8 eV, as often high as low. MgO's was about 3 eV too low, and that of an oxide of Al and Ti 1.5 eV too high. So a change in the barrier for electrons between insulators was no better than predicting none.", "caveats": ["By our own rule, a cell is partly crystallised if its cations' strongest Bragg peak is over half a perfect crystal's. Glassy ones have 0.15 to 0.4 of it, and some lie between.", "The hybrid's gaps of these glasses can miss those of real films by about 2 eV either way. Silica's is 9.9 eV against a measured 8.9 (Afanas'ev and Stesmans, 2000), and MgO's barriers on GaN are 2.3 eV for holes and 0.1 for electrons, against a measured 1.2 and 2.8 (Supardan and colleagues, 2019)."], "quench_ps": 14.1, "partly_crystallised": false, "strongest_bragg_peak_of_the_cations": 0.302, "barriers_ev": {"electrons": -0.207, "holes": 1.632}, "r2scan_gap_at_one_k_point_ev": 1.791, "largest_force_left_ev_angstrom": 0.087, "structure_from_learned_potential": {"lattice_angstrom": [[9.567, 5.524, 0.0], [-9.567, 5.524, 0.0], [0.0, 0.0, 48.618]], "sites_fractional": [["Ga", 0.003, 0.5032, 0.5767], ["Ga", 0.1752, 0.8403, 0.5778], ["Ga", 0.9965, 0.0017, 0.5742], ["Ga", 0.168, 0.3402, 0.5778], ["Ga", 0.332, 0.6668, 0.5762], ["Ga", 0.3381, 0.17, 0.5756], ["Ga", 0.5021, 0.5013, 0.5759], ["Ga", 0.653, 0.8283, 0.5815], ["Ga", 0.5061, 0.9978, 0.5743], ["Ga", 0.6719, 0.3376, 0.5794], ["Ga", 0.8387, 0.6711, 0.5795], ["Ga", 0.8314, 0.1706, 0.5754], ["N", 0.1664, 0.6716, 0.5636], ["N", 0.3405, 0.0052, 0.563], ["N", 0.1657, 0.1697, 0.5653], ["N", 0.3342, 0.4994, 0.5631], ["N", 0.4967, 0.8253, 0.5618], ["N", 0.5036, 0.3353, 0.5639], ["N", 0.6716, 0.6696, 0.565], ["N", 0.8262, 0.9957, 0.566], ["N", 0.6675, 0.1719, 0.5627], ["N", 0.8382, 0.5061, 0.5645], ["N", 0.0061, 0.84, 0.5647], ["N", 0.003, 0.3362, 0.5631], ["Ga", 0.1667, 0.6674, 0.5238], ["Ga", 0.3343, 0.0002, 0.5233], ["Ga", 0.167, 0.1682, 0.5237], ["Ga", 0.3336, 0.5002, 0.5236], ["Ga", 0.4999, 0.8314, 0.523], ["Ga", 0.5018, 0.3342, 0.5239], ["Ga", 0.668, 0.6677, 0.5248], ["Ga", 0.8303, 0.9982, 0.5242], ["Ga", 0.6665, 0.1684, 0.5234], ["Ga", 0.8337, 0.5009, 0.5245], ["Ga", 0.0006, 0.8327, 0.524], ["Ga", 0.001, 0.3344, 0.5235], ["N", 0.0, 0.5, 0.5105], ["N", 0.1667, 0.8333, 0.5105], ["N", 0.0, 0.0, 0.5105], ["N", 0.1667, 0.3333, 0.5105], ["N", 0.3333, 0.6667, 0.5105], ["N", 0.3333, 0.1667, 0.5105], ["N", 0.5, 0.5, 0.5105], ["N", 0.6667, 0.8333, 0.5105], ["N", 0.5, 0.0, 0.5105], ["N", 0.6667, 0.3333, 0.5105], ["N", 0.8333, 0.6667, 0.5105], ["N", 0.8333, 0.1667, 0.5105], ["Ga", 0.0, 0.5, 0.4703], ["Ga", 0.1667, 0.8333, 0.4703], ["Ga", 0.0, 0.0, 0.4703], ["Ga", 0.1667, 0.3333, 0.4703], ["Ga", 0.3333, 0.6667, 0.4703], ["Ga", 0.3333, 0.1667, 0.4703], ["Ga", 0.5, 0.5, 0.4703], ["Ga", 0.6667, 0.8333, 0.4703], ["Ga", 0.5, 0.0, 0.4703], ["Ga", 0.6667, 0.3333, 0.4703], ["Ga", 0.8333, 0.6667, 0.4703], ["Ga", 0.8333, 0.1667, 0.4703], ["N", 0.1667, 0.6667, 0.4571], ["N", 0.3333, 1.0, 0.4571], ["N", 0.1667, 0.1667, 0.4571], ["N", 0.3333, 0.5, 0.4571], ["N", 0.5, 0.8333, 0.4571], ["N", 0.5, 0.3333, 0.4571], ["N", 0.6667, 0.6667, 0.4571], ["N", 0.8333, 1.0, 0.4571], ["N", 0.6667, 0.1667, 0.4571], ["N", 0.8333, 0.5, 0.4571], ["N", 0.0, 0.8333, 0.4571], ["N", 1.0, 0.3333, 0.4571], ["Ga", 0.1667, 0.6667, 0.4168], ["Ga", 0.3333, 1.0, 0.4168], ["Ga", 0.1667, 0.1667, 0.4168], ["Ga", 0.3333, 0.5, 0.4168], ["Ga", 0.5, 0.8333, 0.4168], ["Ga", 0.5, 0.3333, 0.4168], ["Ga", 0.6667, 0.6667, 0.4168], ["Ga", 0.8333, 1.0, 0.4168], ["Ga", 0.6667, 0.1667, 0.4168], ["Ga", 0.8333, 0.5, 0.4168], ["Ga", 0.0, 0.8333, 0.4168], ["Ga", 1.0, 0.3333, 0.4168], ["N", 0.0, 0.5, 0.4037], ["N", 0.1667, 0.8333, 0.4037], ["N", 0.0, 0.0, 0.4037], ["N", 0.1667, 0.3333, 0.4037], ["N", 0.3333, 0.6667, 0.4037], ["N", 0.3333, 0.1667, 0.4037], ["N", 0.5, 0.5, 0.4037], ["N", 0.6667, 0.8333, 0.4037], ["N", 0.5, 0.0, 0.4037], ["N", 0.6667, 0.3333, 0.4037], ["N", 0.8333, 0.6667, 0.4037], ["N", 0.8333, 0.1667, 0.4037], ["Ga", 0.0, 0.5, 0.3634], ["Ga", 0.1667, 0.8333, 0.3634], ["Ga", 0.0, 0.0, 0.3634], ["Ga", 0.1667, 0.3333, 0.3634], ["Ga", 0.3333, 0.6667, 0.3634], ["Ga", 0.3333, 0.1667, 0.3634], ["Ga", 0.5, 0.5, 0.3634], ["Ga", 0.6667, 0.8333, 0.3634], ["Ga", 0.5, 0.0, 0.3634], ["Ga", 0.6667, 0.3333, 0.3634], ["Ga", 0.8333, 0.6667, 0.3634], ["Ga", 0.8333, 0.1667, 0.3634], ["N", 0.1667, 0.6667, 0.3503], ["N", 0.3333, 1.0, 0.3503], ["N", 0.1667, 0.1667, 0.3503], ["N", 0.3333, 0.5, 0.3503], ["N", 0.5, 0.8333, 0.3503], ["N", 0.5, 0.3333, 0.3503], ["N", 0.6667, 0.6667, 0.3503], ["N", 0.8333, 1.0, 0.3503], ["N", 0.6667, 0.1667, 0.3503], ["N", 0.8333, 0.5, 0.3503], ["N", 0.0, 0.8333, 0.3503], ["N", 1.0, 0.3333, 0.3503], ["H", 0.3333, 1.0, 0.3293], ["H", 0.1667, 0.1667, 0.3293], ["H", 0.3333, 0.5, 0.3293], ["H", 0.5, 0.8333, 0.3293], ["H", 0.6667, 0.6667, 0.3293], ["H", 0.6667, 0.1667, 0.3293], ["H", 0.8333, 0.5, 0.3293], ["H", 0.0, 0.8333, 0.3293], ["H", 1.0, 0.3333, 0.3293], ["Ga", 0.9999, 0.4951, 0.9999], ["Ga", 0.1664, 0.8332, 0.0008], ["Ga", 0.997, 0.9977, 0.0017], ["Ga", 0.1611, 0.3365, 0.0005], ["Ga", 0.3359, 0.6643, 0.0021], ["Ga", 0.3302, 0.1689, 0.9983], ["Ga", 0.4997, 0.4971, 0.0009], ["Ga", 0.6651, 0.8297, 0.9998], ["Ga", 0.4924, 0.9942, 0.9978], ["Ga", 0.6648, 0.3318, 0.9981], ["Ga", 0.834, 0.665, 0.999], ["Ga", 0.8313, 0.1637, 0.9989], ["N", 0.1674, 0.6642, 0.0129], ["N", 0.3325, 0.0032, 0.0126], ["N", 0.1647, 0.1693, 0.013], ["N", 0.3329, 0.4967, 0.0139], ["N", 0.5006, 0.8334, 0.0136], ["N", 0.4994, 0.3316, 0.0128], ["N", 0.667, 0.6649, 0.013], ["N", 0.828, 0.9953, 0.0134], ["N", 0.6609, 0.1629, 0.0115], ["N", 0.8329, 0.4974, 0.0124], ["N", 0.9989, 0.8304, 0.0138], ["N", 0.9939, 0.3292, 0.0143], ["Ga", 0.1663, 0.6661, 0.0533], ["Ga", 0.3341, 0.0012, 0.0528], ["Ga", 0.1671, 0.1674, 0.053], ["Ga", 0.3332, 0.4991, 0.0537], ["Ga", 0.5009, 0.8344, 0.0534], ["Ga", 0.5002, 0.3327, 0.0529], ["Ga", 0.6674, 0.667, 0.0531], ["Ga", 0.8323, 0.9996, 0.0533], ["Ga", 0.6658, 0.1662, 0.0521], ["Ga", 0.833, 0.4994, 0.0526], ["Ga", 0.9997, 0.8326, 0.0535], ["Ga", 0.9989, 0.3325, 0.0536], ["N", 0.0, 0.5, 0.0666], ["N", 0.1667, 0.8333, 0.0666], ["N", 0.0, 0.0, 0.0666], ["N", 0.1667, 0.3333, 0.0666], ["N", 0.3333, 0.6667, 0.0666], ["N", 0.3333, 0.1667, 0.0666], ["N", 0.5, 0.5, 0.0666], ["N", 0.6667, 0.8333, 0.0666], ["N", 0.5, 0.0, 0.0666], ["N", 0.6667, 0.3333, 0.0666], ["N", 0.8333, 0.6667, 0.0666], ["N", 0.8333, 0.1667, 0.0666], ["Ga", 0.0, 0.5, 0.1068], ["Ga", 0.1667, 0.8333, 0.1068], ["Ga", 0.0, 0.0, 0.1068], ["Ga", 0.1667, 0.3333, 0.1068], ["Ga", 0.3333, 0.6667, 0.1068], ["Ga", 0.3333, 0.1667, 0.1068], ["Ga", 0.5, 0.5, 0.1068], ["Ga", 0.6667, 0.8333, 0.1068], ["Ga", 0.5, 0.0, 0.1068], ["Ga", 0.6667, 0.3333, 0.1068], ["Ga", 0.8333, 0.6667, 0.1068], ["Ga", 0.8333, 0.1667, 0.1068], ["N", 0.1667, 0.6667, 0.12], ["N", 0.3333, 1.0, 0.12], ["N", 0.1667, 0.1667, 0.12], ["N", 0.3333, 0.5, 0.12], ["N", 0.5, 0.8333, 0.12], ["N", 0.5, 0.3333, 0.12], ["N", 0.6667, 0.6667, 0.12], ["N", 0.8333, 1.0, 0.12], ["N", 0.6667, 0.1667, 0.12], ["N", 0.8333, 0.5, 0.12], ["N", 0.0, 0.8333, 0.12], ["N", 1.0, 0.3333, 0.12], ["Ga", 0.1667, 0.6667, 0.1603], ["Ga", 0.3333, 1.0, 0.1603], ["Ga", 0.1667, 0.1667, 0.1603], ["Ga", 0.3333, 0.5, 0.1603], ["Ga", 0.5, 0.8333, 0.1603], ["Ga", 0.5, 0.3333, 0.1603], ["Ga", 0.6667, 0.6667, 0.1603], ["Ga", 0.8333, 1.0, 0.1603], ["Ga", 0.6667, 0.1667, 0.1603], ["Ga", 0.8333, 0.5, 0.1603], ["Ga", 0.0, 0.8333, 0.1603], ["Ga", 1.0, 0.3333, 0.1603], ["N", 0.0, 0.5, 0.1734], ["N", 0.1667, 0.8333, 0.1734], ["N", 0.0, 0.0, 0.1734], ["N", 0.1667, 0.3333, 0.1734], ["N", 0.3333, 0.6667, 0.1734], ["N", 0.3333, 0.1667, 0.1734], ["N", 0.5, 0.5, 0.1734], ["N", 0.6667, 0.8333, 0.1734], ["N", 0.5, 0.0, 0.1734], ["N", 0.6667, 0.3333, 0.1734], ["N", 0.8333, 0.6667, 0.1734], ["N", 0.8333, 0.1667, 0.1734], ["Ga", 0.0, 0.5, 0.2137], ["Ga", 0.1667, 0.8333, 0.2137], ["Ga", 0.0, 0.0, 0.2137], ["Ga", 0.1667, 0.3333, 0.2137], ["Ga", 0.3333, 0.6667, 0.2137], ["Ga", 0.3333, 0.1667, 0.2137], ["Ga", 0.5, 0.5, 0.2137], ["Ga", 0.6667, 0.8333, 0.2137], ["Ga", 0.5, 0.0, 0.2137], ["Ga", 0.6667, 0.3333, 0.2137], ["Ga", 0.8333, 0.6667, 0.2137], ["Ga", 0.8333, 0.1667, 0.2137], ["N", 0.1667, 0.6667, 0.2268], ["N", 0.3333, 1.0, 0.2268], ["N", 0.1667, 0.1667, 0.2268], ["N", 0.3333, 0.5, 0.2268], ["N", 0.5, 0.8333, 0.2268], ["N", 0.5, 0.3333, 0.2268], ["N", 0.6667, 0.6667, 0.2268], ["N", 0.8333, 1.0, 0.2268], ["N", 0.6667, 0.1667, 0.2268], ["N", 0.8333, 0.5, 0.2268], ["N", 0.0, 0.8333, 0.2268], ["N", 1.0, 0.3333, 0.2268], ["H", 0.3333, 1.0, 0.2478], ["H", 0.1667, 0.1667, 0.2478], ["H", 0.3333, 0.5, 0.2478], ["H", 0.5, 0.8333, 0.2478], ["H", 0.6667, 0.6667, 0.2478], ["H", 0.6667, 0.1667, 0.2478], ["H", 0.8333, 0.5, 0.2478], ["H", 0.0, 0.8333, 0.2478], ["H", 1.0, 0.3333, 0.2478], ["O", 0.8982, 0.5397, 0.8688], ["O", 0.2461, 0.0311, 0.6596], ["O", 0.9045, 0.3665, 0.9186], ["O", 0.4722, 0.9565, 0.9601], ["Si", 0.6686, 0.6915, 0.7884], ["In", 0.7985, 0.2175, 0.8883], ["In", 0.0617, 0.031, 0.6655], ["In", 0.8451, 0.3819, 0.641], ["O", 0.4287, 0.5444, 0.8451], ["O", 0.9118, 0.5804, 0.6607], ["O", 0.3191, 0.0582, 0.8099], ["In", 0.3554, 0.9093, 0.731], ["Si", 0.5571, 0.967, 0.639], ["O", 0.8503, 0.1657, 0.71], ["O", 0.6528, 0.0307, 0.902], ["O", 0.8967, 0.7148, 0.6154], ["Si", 0.8011, 0.2791, 0.7056], ["In", 0.2261, 0.1115, 0.8851], ["O", 0.4378, 0.3112, 0.8344], ["O", 0.343, 0.3088, 0.9075], ["O", 0.9993, 0.9952, 0.9646], ["O", 0.7703, 0.4167, 0.7769], ["O", 0.1923, 0.2484, 0.6748], ["O", 0.6355, 0.8033, 0.9601], ["O", 0.4375, 0.9593, 0.8482], ["Si", 0.9049, 0.889, 0.7964], ["O", 0.7144, 0.0363, 0.6514], ["O", 0.6852, 0.4509, 0.9071], ["O", 0.7612, 0.1677, 0.7705], ["O", 0.2328, 0.8853, 0.6136], ["In", 0.4998, 0.1695, 0.8436], ["O", 0.3166, 0.8168, 0.8985], ["O", 0.1024, 0.5974, 0.7457], ["O", 0.6977, 0.2805, 0.7294], ["O", 0.1914, 0.9078, 0.8654], ["O", 0.9196, 0.8141, 0.6687], ["O", 0.8342, 0.1531, 0.9619], ["O", 0.8462, 0.2051, 0.6116], ["O", 0.6919, 0.3649, 0.6157], ["Si", 0.4976, 0.6545, 0.9496], ["O", 0.571, 0.9632, 0.6062], ["O", 0.9082, 0.6666, 0.7247], ["In", 0.8943, 0.1199, 0.7498], ["O", 0.7169, 0.2713, 0.6772], ["O", 0.7695, 0.9041, 0.7371], ["O", 0.308, 0.2492, 0.7809], ["O", 0.7434, 0.836, 0.8068], ["Si", 0.313, 0.0247, 0.6312], ["O", 0.3283, 0.2047, 0.9611], ["O", 0.6577, 0.5245, 0.856], ["O", 0.8443, 0.6686, 0.9614], ["O", 0.9589, 0.0564, 0.6319], ["O", 0.3007, 0.5133, 0.711], ["Si", 0.1775, 0.5161, 0.6279], ["O", 0.3079, 0.645, 0.6131], ["O", 0.1414, 0.3537, 0.9629], ["O", 0.0824, 0.2924, 0.9159], ["In", 0.2573, 0.5422, 0.8282], ["O", 0.5282, 0.1884, 0.7736], ["O", 0.4961, 0.8174, 0.7211], ["O", 0.6895, 0.6108, 0.6512], ["O", 0.8355, 0.7349, 0.7776], ["O", 0.1991, 0.6771, 0.845], ["In", 0.3269, 0.3293, 0.6404], ["O", 0.0303, 0.9093, 0.8162], ["Si", 0.2078, 0.666, 0.7715], ["O", 0.2617, 0.0218, 0.7563], ["Si", 0.3643, 0.1342, 0.7791], ["In", 0.863, 0.8132, 0.7116], ["In", 0.8468, 0.5056, 0.9381], ["O", 0.1838, 0.3719, 0.6168], ["In", 0.5033, 0.1847, 0.6779], ["O", 0.1736, 0.8357, 0.9633], ["O", 0.1316, 0.1663, 0.855], ["O", 0.1604, 0.4279, 0.8669], ["In", 0.1603, 0.1478, 0.8119], ["Si", 0.5256, 0.481, 0.8359], ["O", 0.4787, 0.0707, 0.6401], ["Si", 0.0684, 0.2748, 0.8516], ["Si", 0.051, 0.3985, 0.9373], ["O", 0.3625, 0.6597, 0.9638], ["O", 0.4037, 0.3517, 0.7312], ["O", 0.9508, 0.2729, 0.6579], ["Si", 0.8713, 0.1346, 0.6386], ["O", 0.4804, 0.349, 0.6681], ["O", 0.1083, 0.2574, 0.7365], ["O", 0.0312, 0.4986, 0.6147], ["In", 0.0926, 0.3449, 0.6942], ["In", 0.2927, 0.4658, 0.9008], ["O", 0.4486, 0.5785, 0.6595], ["O", 0.0173, 0.6856, 0.9181], ["Si", 0.6944, 0.2635, 0.7634], ["In", 0.0113, 0.8416, 0.9409], ["In", 0.3573, 0.6886, 0.6844], ["O", 0.0435, 0.0057, 0.7085], ["O", 0.0027, 0.4808, 0.9621], ["In", 0.2835, 0.7697, 0.9403], ["O", 0.3916, 0.0869, 0.7108], ["In", 0.9249, 0.6006, 0.7641], ["In", 0.4753, 0.4826, 0.6972], ["O", 0.0872, 0.0126, 0.9148], ["O", 0.5876, 0.5479, 0.8047], ["Si", 0.7347, 0.46, 0.8746], ["O", 0.9064, 0.2025, 0.8565], ["O", 0.4859, 0.4873, 0.614], ["O", 0.9759, 0.0401, 0.7812], ["O", 0.4108, 0.1021, 0.8871], ["In", 0.5022, 0.347, 0.936], ["O", 0.5693, 0.6888, 0.7631], ["O", 0.6835, 0.2964, 0.8646], ["O", 0.1743, 0.5532, 0.9205], ["In", 0.6632, 0.0067, 0.9422], ["In", 0.2891, 0.4248, 0.7538], ["Si", 0.607, 0.7789, 0.7335], ["O", 0.4725, 0.6344, 0.9172], ["In", 0.2373, 0.1449, 0.7246], ["In", 0.1849, 0.8408, 0.8243], ["O", 0.6331, 0.6806, 0.711], ["In", 0.1367, 0.1765, 0.9427], ["O", 0.3442, 0.8158, 0.7676], ["O", 0.1177, 0.3181, 0.819], ["O", 0.4552, 0.841, 0.657], ["Si", 0.349, 0.9386, 0.8766], ["Si", 0.8567, 0.6809, 0.6474], ["O", 0.2579, 0.5543, 0.7831], ["O", 0.9544, 0.4223, 0.7039], ["In", 0.0965, 0.6329, 0.8843], ["O", 0.1759, 0.53, 0.661], ["O", 0.3251, 0.1626, 0.6141], ["O", 0.2376, 0.7762, 0.6987], ["O", 0.5042, 0.5194, 0.9621], ["O", 0.6304, 0.7628, 0.6172], ["O", 0.6611, 0.3517, 0.9602], ["In", 0.0343, 0.6321, 0.6984], ["O", 0.1011, 0.6876, 0.7929], ["Si", 0.5672, 0.6231, 0.6352]]}, "structure_after_r2scan": {"lattice_angstrom": [[9.567, 5.524, 0.0], [-9.567, 5.524, 0.0], [0.0, 0.0, 48.618]], "sites_fractional": [["Ga", 0.0027, 0.5019, 0.5769], ["Ga", 0.1754, 0.8393, 0.5779], ["Ga", 0.9971, 0.0005, 0.574], ["Ga", 0.1681, 0.3388, 0.5776], ["Ga", 0.3322, 0.6659, 0.5765], ["Ga", 0.338, 0.1688, 0.5757], ["Ga", 0.5022, 0.5002, 0.5763], ["Ga", 0.6541, 0.8255, 0.5811], ["Ga", 0.507, 0.9967, 0.5744], ["Ga", 0.6717, 0.3363, 0.5796], ["Ga", 0.8395, 0.6699, 0.5796], ["Ga", 0.8319, 0.1693, 0.5757], ["N", 0.1667, 0.6705, 0.5639], ["N", 0.3408, 0.0041, 0.5633], ["N", 0.1663, 0.1689, 0.5653], ["N", 0.3347, 0.4989, 0.5634], ["N", 0.4975, 0.8243, 0.562], ["N", 0.5037, 0.3345, 0.5642], ["N", 0.672, 0.6679, 0.5652], ["N", 0.8267, 0.9947, 0.566], ["N", 0.6682, 0.1708, 0.563], ["N", 0.838, 0.5046, 0.5647], ["N", 0.0062, 0.8384, 0.5649], ["N", 0.0031, 0.3352, 0.5633], ["Ga", 0.1667, 0.6672, 0.5239], ["Ga", 0.3345, 0.0002, 0.5234], ["Ga", 0.1672, 0.1682, 0.5236], ["Ga", 0.3338, 0.5003, 0.5236], ["Ga", 0.4998, 0.8312, 0.5231], ["Ga", 0.5018, 0.3342, 0.524], ["Ga", 0.6679, 0.6674, 0.5248], ["Ga", 0.8303, 0.9982, 0.5241], ["Ga", 0.6666, 0.1683, 0.5235], ["Ga", 0.8337, 0.5006, 0.5245], ["Ga", 0.0006, 0.8324, 0.5239], ["Ga", 0.0009, 0.3343, 0.5235], ["N", 0.0, 0.5, 0.5105], ["N", 0.1667, 0.8333, 0.5105], ["N", 0.0, 0.0, 0.5105], ["N", 0.1667, 0.3333, 0.5105], ["N", 0.3333, 0.6667, 0.5105], ["N", 0.3333, 0.1667, 0.5105], ["N", 0.5, 0.5, 0.5105], ["N", 0.6667, 0.8333, 0.5105], ["N", 0.5, 0.0, 0.5105], ["N", 0.6667, 0.3333, 0.5105], ["N", 0.8333, 0.6667, 0.5105], ["N", 0.8333, 0.1667, 0.5105], ["Ga", 0.0, 0.5, 0.4703], ["Ga", 0.1667, 0.8333, 0.4703], ["Ga", 0.0, 0.0, 0.4703], ["Ga", 0.1667, 0.3333, 0.4703], ["Ga", 0.3333, 0.6667, 0.4703], ["Ga", 0.3333, 0.1667, 0.4703], ["Ga", 0.5, 0.5, 0.4703], ["Ga", 0.6667, 0.8333, 0.4703], ["Ga", 0.5, 0.0, 0.4703], ["Ga", 0.6667, 0.3333, 0.4703], ["Ga", 0.8333, 0.6667, 0.4703], ["Ga", 0.8333, 0.1667, 0.4703], ["N", 0.1667, 0.6667, 0.4571], ["N", 0.3333, 1.0, 0.4571], ["N", 0.1667, 0.1667, 0.4571], ["N", 0.3333, 0.5, 0.4571], ["N", 0.5, 0.8333, 0.4571], ["N", 0.5, 0.3333, 0.4571], ["N", 0.6667, 0.6667, 0.4571], ["N", 0.8333, 1.0, 0.4571], ["N", 0.6667, 0.1667, 0.4571], ["N", 0.8333, 0.5, 0.4571], ["N", 0.0, 0.8333, 0.4571], ["N", 1.0, 0.3333, 0.4571], ["Ga", 0.1667, 0.6667, 0.4168], ["Ga", 0.3333, 1.0, 0.4168], ["Ga", 0.1667, 0.1667, 0.4168], ["Ga", 0.3333, 0.5, 0.4168], ["Ga", 0.5, 0.8333, 0.4168], ["Ga", 0.5, 0.3333, 0.4168], ["Ga", 0.6667, 0.6667, 0.4168], ["Ga", 0.8333, 1.0, 0.4168], ["Ga", 0.6667, 0.1667, 0.4168], ["Ga", 0.8333, 0.5, 0.4168], ["Ga", 0.0, 0.8333, 0.4168], ["Ga", 1.0, 0.3333, 0.4168], ["N", 0.0, 0.5, 0.4037], ["N", 0.1667, 0.8333, 0.4037], ["N", 0.0, 0.0, 0.4037], ["N", 0.1667, 0.3333, 0.4037], ["N", 0.3333, 0.6667, 0.4037], ["N", 0.3333, 0.1667, 0.4037], ["N", 0.5, 0.5, 0.4037], ["N", 0.6667, 0.8333, 0.4037], ["N", 0.5, 0.0, 0.4037], ["N", 0.6667, 0.3333, 0.4037], ["N", 0.8333, 0.6667, 0.4037], ["N", 0.8333, 0.1667, 0.4037], ["Ga", 0.0, 0.5, 0.3634], ["Ga", 0.1667, 0.8333, 0.3634], ["Ga", 0.0, 0.0, 0.3634], ["Ga", 0.1667, 0.3333, 0.3634], ["Ga", 0.3333, 0.6667, 0.3634], ["Ga", 0.3333, 0.1667, 0.3634], ["Ga", 0.5, 0.5, 0.3634], ["Ga", 0.6667, 0.8333, 0.3634], ["Ga", 0.5, 0.0, 0.3634], ["Ga", 0.6667, 0.3333, 0.3634], ["Ga", 0.8333, 0.6667, 0.3634], ["Ga", 0.8333, 0.1667, 0.3634], ["N", 0.1667, 0.6667, 0.3503], ["N", 0.3333, 1.0, 0.3503], ["N", 0.1667, 0.1667, 0.3503], ["N", 0.3333, 0.5, 0.3503], ["N", 0.5, 0.8333, 0.3503], ["N", 0.5, 0.3333, 0.3503], ["N", 0.6667, 0.6667, 0.3503], ["N", 0.8333, 1.0, 0.3503], ["N", 0.6667, 0.1667, 0.3503], ["N", 0.8333, 0.5, 0.3503], ["N", 0.0, 0.8333, 0.3503], ["N", 1.0, 0.3333, 0.3503], ["H", 0.3333, 1.0, 0.3293], ["H", 0.1667, 0.1667, 0.3293], ["H", 0.3333, 0.5, 0.3293], ["H", 0.5, 0.8333, 0.3293], ["H", 0.6667, 0.6667, 0.3293], ["H", 0.6667, 0.1667, 0.3293], ["H", 0.8333, 0.5, 0.3293], ["H", 0.0, 0.8333, 0.3293], ["H", 1.0, 0.3333, 0.3293], ["Ga", 0.0, 0.4959, 0.9999], ["Ga", 0.1661, 0.8346, 0.0012], ["Ga", 0.9965, 0.9984, 0.0017], ["Ga", 0.1607, 0.3371, 0.0005], ["Ga", 0.3357, 0.6656, 0.002], ["Ga", 0.3301, 0.1699, 0.9984], ["Ga", 0.4991, 0.4982, 0.001], ["Ga", 0.6643, 0.8303, 0.9999], ["Ga", 0.4916, 0.9947, 0.9981], ["Ga", 0.6643, 0.3325, 0.9982], ["Ga", 0.834, 0.6661, 0.9992], ["Ga", 0.8306, 0.1645, 0.9989], ["N", 0.1673, 0.6652, 0.0129], ["N", 0.3324, 0.0043, 0.0127], ["N", 0.1645, 0.1702, 0.0129], ["N", 0.3323, 0.4977, 0.0138], ["N", 0.5004, 0.8339, 0.0136], ["N", 0.4992, 0.3328, 0.0127], ["N", 0.6668, 0.6657, 0.0129], ["N", 0.8277, 0.9962, 0.0133], ["N", 0.6607, 0.1637, 0.0115], ["N", 0.8332, 0.4983, 0.0122], ["N", 0.9983, 0.8313, 0.0139], ["N", 0.9938, 0.3299, 0.0142], ["Ga", 0.1664, 0.6662, 0.0533], ["Ga", 0.3342, 0.0015, 0.0529], ["Ga", 0.1671, 0.1676, 0.053], ["Ga", 0.3331, 0.4992, 0.0538], ["Ga", 0.5008, 0.8345, 0.0534], ["Ga", 0.5001, 0.3328, 0.053], ["Ga", 0.6674, 0.6671, 0.0532], ["Ga", 0.8322, 0.9997, 0.0533], ["Ga", 0.6656, 0.1662, 0.0522], ["Ga", 0.8331, 0.4995, 0.0527], ["Ga", 0.9995, 0.8327, 0.0536], ["Ga", 0.9988, 0.3325, 0.0536], ["N", 0.0, 0.5, 0.0666], ["N", 0.1667, 0.8333, 0.0666], ["N", 0.0, 0.0, 0.0666], ["N", 0.1667, 0.3333, 0.0666], ["N", 0.3333, 0.6667, 0.0666], ["N", 0.3333, 0.1667, 0.0666], ["N", 0.5, 0.5, 0.0666], ["N", 0.6667, 0.8333, 0.0666], ["N", 0.5, 0.0, 0.0666], ["N", 0.6667, 0.3333, 0.0666], ["N", 0.8333, 0.6667, 0.0666], ["N", 0.8333, 0.1667, 0.0666], ["Ga", 0.0, 0.5, 0.1068], ["Ga", 0.1667, 0.8333, 0.1068], ["Ga", 0.0, 0.0, 0.1068], ["Ga", 0.1667, 0.3333, 0.1068], ["Ga", 0.3333, 0.6667, 0.1068], ["Ga", 0.3333, 0.1667, 0.1068], ["Ga", 0.5, 0.5, 0.1068], ["Ga", 0.6667, 0.8333, 0.1068], ["Ga", 0.5, 0.0, 0.1068], ["Ga", 0.6667, 0.3333, 0.1068], ["Ga", 0.8333, 0.6667, 0.1068], ["Ga", 0.8333, 0.1667, 0.1068], ["N", 0.1667, 0.6667, 0.12], ["N", 0.3333, 1.0, 0.12], ["N", 0.1667, 0.1667, 0.12], ["N", 0.3333, 0.5, 0.12], ["N", 0.5, 0.8333, 0.12], ["N", 0.5, 0.3333, 0.12], ["N", 0.6667, 0.6667, 0.12], ["N", 0.8333, 1.0, 0.12], ["N", 0.6667, 0.1667, 0.12], ["N", 0.8333, 0.5, 0.12], ["N", 0.0, 0.8333, 0.12], ["N", 1.0, 0.3333, 0.12], ["Ga", 0.1667, 0.6667, 0.1603], ["Ga", 0.3333, 1.0, 0.1603], ["Ga", 0.1667, 0.1667, 0.1603], ["Ga", 0.3333, 0.5, 0.1603], ["Ga", 0.5, 0.8333, 0.1603], ["Ga", 0.5, 0.3333, 0.1603], ["Ga", 0.6667, 0.6667, 0.1603], ["Ga", 0.8333, 1.0, 0.1603], ["Ga", 0.6667, 0.1667, 0.1603], ["Ga", 0.8333, 0.5, 0.1603], ["Ga", 0.0, 0.8333, 0.1603], ["Ga", 1.0, 0.3333, 0.1603], ["N", 0.0, 0.5, 0.1734], ["N", 0.1667, 0.8333, 0.1734], ["N", 0.0, 0.0, 0.1734], ["N", 0.1667, 0.3333, 0.1734], ["N", 0.3333, 0.6667, 0.1734], ["N", 0.3333, 0.1667, 0.1734], ["N", 0.5, 0.5, 0.1734], ["N", 0.6667, 0.8333, 0.1734], ["N", 0.5, 0.0, 0.1734], ["N", 0.6667, 0.3333, 0.1734], ["N", 0.8333, 0.6667, 0.1734], ["N", 0.8333, 0.1667, 0.1734], ["Ga", 0.0, 0.5, 0.2137], ["Ga", 0.1667, 0.8333, 0.2137], ["Ga", 0.0, 0.0, 0.2137], ["Ga", 0.1667, 0.3333, 0.2137], ["Ga", 0.3333, 0.6667, 0.2137], ["Ga", 0.3333, 0.1667, 0.2137], ["Ga", 0.5, 0.5, 0.2137], ["Ga", 0.6667, 0.8333, 0.2137], ["Ga", 0.5, 0.0, 0.2137], ["Ga", 0.6667, 0.3333, 0.2137], ["Ga", 0.8333, 0.6667, 0.2137], ["Ga", 0.8333, 0.1667, 0.2137], ["N", 0.1667, 0.6667, 0.2268], ["N", 0.3333, 1.0, 0.2268], ["N", 0.1667, 0.1667, 0.2268], ["N", 0.3333, 0.5, 0.2268], ["N", 0.5, 0.8333, 0.2268], ["N", 0.5, 0.3333, 0.2268], ["N", 0.6667, 0.6667, 0.2268], ["N", 0.8333, 1.0, 0.2268], ["N", 0.6667, 0.1667, 0.2268], ["N", 0.8333, 0.5, 0.2268], ["N", 0.0, 0.8333, 0.2268], ["N", 1.0, 0.3333, 0.2268], ["H", 0.3333, 1.0, 0.2478], ["H", 0.1667, 0.1667, 0.2478], ["H", 0.3333, 0.5, 0.2478], ["H", 0.5, 0.8333, 0.2478], ["H", 0.6667, 0.6667, 0.2478], ["H", 0.6667, 0.1667, 0.2478], ["H", 0.8333, 0.5, 0.2478], ["H", 0.0, 0.8333, 0.2478], ["H", 1.0, 0.3333, 0.2478], ["O", 0.8982, 0.5553, 0.8688], ["O", 0.2471, 0.0311, 0.6602], ["O", 0.9087, 0.3724, 0.9178], ["O", 0.4684, 0.9548, 0.9605], ["Si", 0.6534, 0.6911, 0.7897], ["In", 0.7976, 0.217, 0.8891], ["In", 0.0609, 0.0278, 0.666], ["In", 0.8417, 0.3769, 0.6416], ["O", 0.4098, 0.5288, 0.8491], ["O", 0.906, 0.574, 0.6617], ["O", 0.3046, 0.0522, 0.8101], ["In", 0.3486, 0.9065, 0.7315], ["Si", 0.553, 0.9659, 0.6395], ["O", 0.833, 0.1566, 0.7117], ["O", 0.6482, 0.0329, 0.9027], ["O", 0.8932, 0.7087, 0.6159], ["Si", 0.7933, 0.2759, 0.7067], ["In", 0.2278, 0.1138, 0.8851], ["O", 0.4337, 0.3071, 0.835], ["O", 0.3462, 0.3122, 0.9067], ["O", 0.9982, 0.9957, 0.9646], ["O", 0.7541, 0.4129, 0.7791], ["O", 0.191, 0.2459, 0.6756], ["O", 0.6327, 0.8029, 0.9602], ["O", 0.4418, 0.9632, 0.8484], ["Si", 0.8908, 0.8857, 0.7977], ["O", 0.7098, 0.0315, 0.652], ["O", 0.6868, 0.4568, 0.9074], ["O", 0.7549, 0.1689, 0.7717], ["O", 0.2284, 0.8841, 0.614], ["In", 0.5042, 0.1725, 0.8451], ["O", 0.3156, 0.8157, 0.8981], ["O", 0.0838, 0.5882, 0.7467], ["O", 0.6954, 0.2864, 0.7307], ["O", 0.1927, 0.9105, 0.8652], ["O", 0.9207, 0.8098, 0.6694], ["O", 0.8313, 0.1543, 0.9618], ["O", 0.8445, 0.1999, 0.6122], ["O", 0.6894, 0.3589, 0.6161], ["Si", 0.4949, 0.6547, 0.9494], ["O", 0.5657, 0.9613, 0.6068], ["O", 0.8972, 0.6651, 0.7262], ["In", 0.886, 0.1184, 0.7508], ["O", 0.7109, 0.2695, 0.6782], ["O", 0.763, 0.9013, 0.7385], ["O", 0.2986, 0.245, 0.7812], ["O", 0.7292, 0.8369, 0.8076], ["Si", 0.3115, 0.024, 0.6313], ["O", 0.3284, 0.2072, 0.9611], ["O", 0.6509, 0.5245, 0.8565], ["O", 0.8456, 0.6699, 0.9614], ["O", 0.9536, 0.0492, 0.6331], ["O", 0.2944, 0.5124, 0.7115], ["Si", 0.1748, 0.512, 0.6279], ["O", 0.3057, 0.642, 0.6134], ["O", 0.1401, 0.3534, 0.9628], ["O", 0.0822, 0.2916, 0.9157], ["In", 0.2469, 0.5368, 0.8286], ["O", 0.517, 0.1808, 0.774], ["O", 0.4902, 0.8184, 0.7217], ["O", 0.6878, 0.6122, 0.6522], ["O", 0.8189, 0.7286, 0.7797], ["O", 0.1955, 0.6774, 0.8447], ["In", 0.3256, 0.3283, 0.6408], ["O", 0.0142, 0.9034, 0.8178], ["Si", 0.1923, 0.6599, 0.7719], ["O", 0.2514, 0.0176, 0.7563], ["Si", 0.3531, 0.1286, 0.7795], ["In", 0.8555, 0.8125, 0.7117], ["In", 0.848, 0.5067, 0.9384], ["O", 0.182, 0.3687, 0.617], ["In", 0.497, 0.1815, 0.6783], ["O", 0.173, 0.8394, 0.9637], ["O", 0.1285, 0.1673, 0.8555], ["O", 0.1448, 0.4253, 0.867], ["In", 0.1511, 0.1425, 0.8124], ["Si", 0.5141, 0.4763, 0.8377], ["O", 0.4768, 0.0706, 0.6405], ["Si", 0.0594, 0.2706, 0.852], ["Si", 0.054, 0.3998, 0.937], ["O", 0.36, 0.6599, 0.9636], ["O", 0.3967, 0.3518, 0.7319], ["O", 0.9455, 0.2659, 0.6588], ["Si", 0.8667, 0.1286, 0.6393], ["O", 0.4765, 0.3481, 0.6692], ["O", 0.099, 0.2552, 0.7367], ["O", 0.0281, 0.4944, 0.6151], ["In", 0.0891, 0.3424, 0.6941], ["In", 0.2953, 0.4677, 0.8989], ["O", 0.4478, 0.5803, 0.66], ["O", 0.0267, 0.6876, 0.9192], ["Si", 0.6844, 0.2617, 0.7646], ["In", 0.0112, 0.8426, 0.9408], ["In", 0.3495, 0.6862, 0.6844], ["O", 0.0381, 0.0035, 0.709], ["O", 0.0048, 0.4821, 0.9619], ["In", 0.2758, 0.7669, 0.94], ["O", 0.3887, 0.0864, 0.7118], ["In", 0.9083, 0.5955, 0.7655], ["In", 0.4697, 0.4822, 0.6978], ["O", 0.0893, 0.0132, 0.9147], ["O", 0.5655, 0.5505, 0.8068], ["Si", 0.7352, 0.4665, 0.875], ["O", 0.8969, 0.1932, 0.8566], ["O", 0.4857, 0.4868, 0.6146], ["O", 0.9646, 0.0362, 0.7823], ["O", 0.4112, 0.1017, 0.8875], ["In", 0.502, 0.351, 0.9363], ["O", 0.5574, 0.6877, 0.7638], ["O", 0.6891, 0.3039, 0.8651], ["O", 0.1776, 0.5521, 0.9201], ["In", 0.6589, 0.0044, 0.9427], ["In", 0.2794, 0.4229, 0.7539], ["Si", 0.6002, 0.7786, 0.7342], ["O", 0.4719, 0.6339, 0.917], ["In", 0.2326, 0.1444, 0.7249], ["In", 0.172, 0.8371, 0.8247], ["O", 0.6266, 0.6797, 0.712], ["In", 0.1359, 0.1764, 0.9428], ["O", 0.3295, 0.8087, 0.7679], ["O", 0.11, 0.3141, 0.8193], ["O", 0.4503, 0.8426, 0.6581], ["Si", 0.3496, 0.9387, 0.8763], ["Si", 0.8542, 0.6765, 0.6479], ["O", 0.2437, 0.5487, 0.7835], ["O", 0.9489, 0.4162, 0.7044], ["In", 0.0945, 0.628, 0.8846], ["O", 0.1725, 0.5237, 0.6611], ["O", 0.3234, 0.1618, 0.6144], ["O", 0.2274, 0.7693, 0.6999], ["O", 0.5022, 0.5202, 0.9622], ["O", 0.6292, 0.7625, 0.6173], ["O", 0.6609, 0.3536, 0.9603], ["In", 0.023, 0.6264, 0.7005], ["O", 0.087, 0.6834, 0.7934], ["Si", 0.5662, 0.6233, 0.6355]]}, "definitions": "The barrier for holes is the channel's valence edge less the insulator's, and that for electrons is the insulator's conduction edge less the channel's. By our own rule, the glass's valence edge passes over one filled level for every 20 anions, which in oxides usually puts it 0.2 to 0.7 eV under the highest, and with nitrogen can put it further. Its conduction edge passes over up to as many empty levels that are spread over fewer than ten atoms.", "run_times": ["r²SCAN and HSE06 on the channel's crystal (4 atoms): 11 s on 16 vCPUs (Intel Xeon).", "melt, quench and vibrations of the glass with PET-MAD, 6 runs (116 atoms): 1,939 to 2,180 s each on 4 vCPUs (AMD EPYC).", "r²SCAN relaxation of the glass in the DFT code, 6 runs (116 atoms): 152 to 757 s each on 16 vCPUs (AMD EPYC, Intel Xeon).", "levels of the glass in the DFT code, once with HSE06 and twice with dielectric-dependent PBE0, 6 runs (116 atoms): 244 to 493 s each on 16 vCPUs (AMD EPYC, Intel Xeon).", "melt and quench of the insulator on the channel with PET-MAD, 10 runs (304 atoms): 893 to 2,188 s each on 16 vCPUs (AMD EPYC, Intel Xeon).", "r²SCAN relaxation of the stack in the DFT code, 10 runs (394 atoms): 337 to 1,380 s each on 16 vCPUs (AMD EPYC, Intel Xeon)."]}